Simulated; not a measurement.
{"formula": "Ru2TiGe", "space_group": "Fm-3m", "property": "relaxed structure and ground state", "method": {"name": "AM05", "program": "VASP 6.6.1", "in_general": "The crystal is relaxed with density functional theory in VASP, a plane-wave PAW code, using AM05, a GGA functional, with spin. DFT starts from a learned potential's guess (PET-MAD or PET-OMat) where that lies near the starting structure, and from the starting structure too where the guess goes far. A few collinear magnetic orders are tried wherever a moment survives, and the relaxation keeps the starting symmetry unless such an order lowers it. All this is at 0 K, for perfectly ordered crystals, without zero-point energy, spin–orbit coupling, a Hubbard U or long-range dispersion forces. VASP gives the energies, forces and stresses, and our own optimiser moves the atoms and the cell, with the stress corrected for the finite cutoff."}, "structure": {"cell": {"a": 6.003}, "sites": [["Ru", "8c", 0.25, 0.25, 0.25], ["Ti", "4a", 0, 0, 0], ["Ge", "4b", 0.5, 0.5, 0.5]], "relaxed_in": "AM05", "starting_structure": "a calculated one from the Materials Cloud three-dimensional crystals database, as copied in the data set Massive Atomic Diversity", "before_relaxation": {"space_group": "Fm-3m", "cell": {"a": 6.007}, "sites": [["Ru", "8c", 0.25, 0.25, 0.25], ["Ti", "4a", 0, 0, 0], ["Ge", "4b", 0.5, 0.5, 0.5]]}}, "values": {"volume_Å3_per_atom": 13.52, "density_g_per_cm3": 9.91, "formation_energy_eV_per_atom": -0.721, "band_gap_eV": 0.0, "magnetic_order": "none"}, "notes_on_the_results": {"notes": ["Relaxed Ru₂TiGe: space group Fm-3m, 4 atoms in the primitive cell, 13.52 Å³ per atom, 9.91 g/cm³", "Neighbours: Ru has 4 Ge at 2.60 Å, 4 Ti at 2.60 Å and 6 Ru at 3.00 Å. Ti has 8 Ru at 2.60 Å and 6 Ge at 3.00 Å. Ge has 8 Ru at 2.60 Å and 6 Ti at 3.00 Å.", "Formation energy: −0.721 eV per atom, from hcp Ru (space group P6_3/mmc), ω-Ti (space group P6/mmm; AM05 puts this form 16 meV per atom lower than hcp Ti) and Ge (space group Fd-3m).", "Magnetism: no moments. No lower state came from starting with parallel spins.", "Band gap (AM05): none, as the valence and conduction bands overlap, by at least 0.24 eV. The density of states at the Fermi level, averaged over about 0.1 eV, is 0.04 per eV per atom."]}, "run_times": {"this_calculation": ["VASP, AM05 single point, 3 runs (4 atoms, light settings): from 11 s (432 k-points) to 29 s (5×5×5 k-mesh, spin-polarised) on 16 vCPUs, summing to 61 s.", "The learned potential PET-OMat, finite-difference Hessian to precondition DFT's relaxation, 2 runs (4 atoms): 10 to 12 s each on 4 vCPUs.", "VASP, AM05 relaxation, 2 runs (4 atoms, 3 steps): 66 s (7×7×7 k-mesh) and 1.7 min (2,000 k-points) on 16 vCPUs (AMD EPYC).", "VASP, AM05 single point with band energies (4 atoms, 9×9×9 k-mesh, bands at 328 k-points): 83 s on 16 vCPUs (AMD EPYC).", "Together these used 84 vCPU-minutes."]}}